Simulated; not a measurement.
{"material": "amorphous SiO₂/largely crystalline HfO₂ with an oxide layer of 75% Ge and 25% Ca", "family": "dipole layers between amorphous silica and largely crystalline hafnia", "design": {"dopant": "Ge", "codopant": "Ca", "share": 25}, "added_cations_1e14_per_cm2": {"Ca": 1.81, "Ge": 5.44}, "method": "Learned potentials made this structure. NEP89 quenched the two films, and PET-MAD relaxed them, and then, with every mass set to 25 u, melted the middle of the stack at 5000 K, held it at 3200 K for 4.5 ps, cooled it to 1400 K in 9 ps and then to 100 K, and relaxed it. r²SCAN at 500 eV (PAW, Γ point, dipole correction) then relaxed it for up to 12 steps, towards 0.12 eV/Å. Atoms tagged 0 stayed where the potentials put them, and those tagged 2 moved as one body. The undoped stacks' and crystalline oxides' values were calculated beforehand in the DFT code, with the same PAW files. A threshold shift is the vacuum step of a blank, which is the same stack with a layer of HfO₂, less this stack's.", "check_against_measurements": "This method missed its check: for six elements, differences between mean shifts were 0.32 V off, where 0.25 was allowed and predicting no change gives 0.44. That supports a large change's direction, and not its size. The other quantities are unchecked. No measured shift was compared for Ca. No measured shift was compared for Ge.", "limits": "There is no silicon channel, gate metal or fixed charge, and the layer was put at the interface by hand. The potentials have no explicit long-range electrostatics. PET-MAD's energies favour large dipoles more than r²SCAN's do, so it probably exaggerates differences between layers. The slab's free faces can set its gap. The melt's height is fixed by an assumed volume for each oxide, which the added thickness mostly repeats.", "note": "This is one small glass. Its step scatters from glass to glass by 0.6 to 1.2 V, depending on the layer, so only the mean of many is a prediction. A state's shares are as the DFT code divides it among the atoms, and another division would give other shares.", "zero_of_the_shifts": "The blank only adds HfO₂ to HfO₂, which should shift nothing, yet its vacuum step lies 0.26 ± 0.05 V from that of the stack with no layer, for an unknown cause. So the zero of these shifts is unsure by about that much, and those from the blank were mostly more negative than the measured ones. This layer's mean shift is negative from the blank and positive from the stack with no layer, so the calculation doesn't show which way it moves a threshold.", "threshold_shift_of_all_cells_V": {"mean": -0.26, "standard_error": 0.087, "cells": 128, "mean_from_the_stack_with_no_layer": 0.005}, "r2SCAN": {"vacuum_step_hafnia_less_silica_eV": -3.351, "slab_gap_eV": 0.703, "highest_filled_state_shares": {"O": 0.93, "Si": 0.07, "Hf": 0.0, "Ca": 0.0, "Ge": 0.0}, "lowest_empty_state_shares": {"O": 0.42, "Si": 0.0, "Hf": 0.49, "Ca": 0.0, "Ge": 0.08}, "threshold_shift_V": 1.934, "largest_force_left_eV_per_angstrom": 0.082, "dopants": {"Ca": {"effective_coordination_number": 5.51, "oxygen_bond_angstrom": 2.414, "share_of_its_oxygens_on_Si": 0.55, "share_of_its_oxygens_on_Hf": 0.55}, "Ge": {"effective_coordination_number": 4.48, "oxygen_bond_angstrom": 1.808, "share_of_its_oxygens_on_Si": 0.12, "share_of_its_oxygens_on_Hf": 0.79}}, "Si_O_Si_bridges": 42, "oxygens_on_one_Si": 12, "O_O_bonds": 0}, "structure_from_the_learned_potentials": {"cell_angstrom": [10.5, 10.5, 29.0], "elements": "O O O O O O Si O O O O O Si Si O O Si O O Si O O Si Si O O O Si O Si Si O O O O O Si O O O Si O O Si Si Si O Si Si Si Si Si O O Si Si O O O O O Si O O Si O O O O O O O Hf O Hf Hf O Hf Hf Hf O Hf O O O O O O O Hf Hf O Hf Hf O O O O Hf O O O Hf O O O O Hf O O O O O Hf O O O Hf Hf Hf O Hf O O O Hf Hf O O O O O O O O O O Hf Hf O O O Hf O O O O O Ca Ge O O O O Ge O Ge O O O O Ca Ge Ge O Ge", "tags": "1101110100001111010000111111010101100110101000101111100111111001100000012111212122221221212121112122112121121112211121111222212211221222212111221111111111111111111111", "positions_angstrom": [[9.221, 3.921, 10.321], [2.46, 0.161, 13.391], [5.738, 10.232, 6.32], [5.163, 9.709, 12.906], [3.013, 4.4, 12.789], [4.915, 2.198, 9.905], [6.43, 6.566, 7.548], [1.716, 6.119, 11.396], [1.25, 0.537, 7.433], [0.655, 1.933, 5.313], [3.642, 8.702, 6.758], [6.142, 5.999, 9.07], [5.966, 3.111, 13.149], [5.159, 6.908, 10.031], [10.048, 1.339, 9.11], [6.497, 0.353, 10.885], [0.728, 7.141, 7.949], [2.259, 1.779, 9.512], [9.621, 7.134, 5.402], [8.644, 1.46, 8.287], [10.139, 5.967, 7.706], [3.02, 0.403, 5.64], [4.219, 5.47, 12.6], [9.318, 1.18, 13.748], [5.089, 6.798, 15.741], [9.201, 2.035, 12.409], [9.804, 6.986, 11.888], [1.514, 4.913, 12.472], [0.461, 9.756, 5.207], [5.336, 9.779, 11.291], [0.999, 1.764, 8.47], [4.635, 5.851, 11.114], [2.16, 6.698, 7.297], [0.755, 7.519, 9.539], [6.73, 2.916, 11.726], [4.944, 6.432, 6.834], [1.363, 0.512, 5.816], [7.538, 2.222, 9.256], [7.911, 0.43, 14.11], [7.773, 0.113, 8.061], [3.751, 1.094, 9.597], [8.379, 9.39, 5.891], [8.862, 4.647, 12.913], [7.14, 9.61, 6.948], [4.124, 10.233, 6.697], [3.674, 7.267, 7.469], [4.842, 1.978, 13.118], [10.28, 2.947, 6.297], [0.719, 7.384, 11.138], [7.434, 10.41, 15.55], [1.236, 9.616, 13.262], [9.522, 3.541, 11.8], [0.688, 5.669, 13.687], [0.056, 8.493, 7.354], [9.87, 8.713, 5.901], [6.459, 1.932, 10.421], [10.386, 10.456, 13.619], [3.926, 10.39, 10.69], [5.518, 4.717, 13.257], [8.544, 0.082, 16.718], [8.686, 4.466, 16.603], [9.252, 5.818, 6.35], [8.962, 2.128, 6.835], [5.695, 8.276, 10.743], [9.628, 6.061, 13.241], [9.746, 4.379, 5.706], [3.961, 7.389, 9.064], [6.796, 8.162, 7.611], [7.65, 5.815, 6.756], [4.055, 0.388, 8.191], [0.745, 3.134, 7.613], [1.891, 6.383, 16.325], [5.267, 6.657, 22.262], [8.75, 1.795, 20.07], [5.417, 0.222, 18.652], [5.642, 2.658, 16.438], [5.266, 2.773, 23.736], [6.945, 8.156, 19.661], [3.517, 4.069, 23.366], [4.224, 0.414, 14.12], [1.767, 2.773, 23.738], [7.018, 9.32, 23.363], [0.017, 0.29, 21.977], [7.017, 2.819, 21.781], [5.216, 9.404, 20.195], [5.27, 8.025, 23.734], [5.267, 10.465, 23.788], [2.887, 3.865, 17.724], [3.515, 2.818, 21.781], [3.062, 7.399, 15.096], [3.517, 9.319, 23.363], [7.004, 1.934, 18.048], [7.015, 4.069, 23.366], [0.148, 3.12, 19.694], [5.374, 6.85, 20.097], [5.79, 8.704, 17.847], [3.517, 0.291, 21.974], [4.352, 1.897, 17.96], [8.765, 6.655, 22.264], [0.02, 8.069, 21.777], [1.786, 1.166, 16.767], [5.307, 1.677, 20.193], [0.017, 9.317, 23.365], [1.726, 1.681, 19.796], [3.518, 5.542, 21.977], [9.886, 2.163, 17.888], [5.254, 4.231, 19.605], [1.767, 6.655, 22.261], [1.685, 6.847, 19.889], [8.764, 7.398, 20.177], [8.471, 4.387, 19.542], [8.768, 8.024, 23.735], [8.767, 10.466, 23.793], [6.989, 3.035, 19.764], [1.473, 8.512, 14.464], [1.826, 9.347, 20.119], [0.018, 2.817, 21.784], [1.612, 10.474, 18.351], [0.101, 8.204, 19.55], [3.511, 2.96, 19.588], [5.72, 4.523, 17.086], [5.268, 1.406, 22.263], [3.518, 8.068, 21.779], [1.767, 5.215, 23.789], [5.267, 5.215, 23.79], [1.873, 5.635, 18.189], [1.767, 1.405, 22.265], [8.768, 2.774, 23.738], [10.072, 10.196, 19.013], [1.909, 4.188, 19.965], [8.763, 5.215, 23.792], [7.016, 5.541, 21.976], [0.09, 4.601, 18.307], [7.021, 8.07, 21.778], [1.767, 8.023, 23.732], [7.02, 0.293, 21.976], [1.768, 10.464, 23.791], [3.548, 8.295, 19.675], [0.016, 4.069, 23.368], [3.562, 9.887, 18.345], [3.812, 6.491, 18.306], [1.12, 8.66, 17.715], [8.769, 1.406, 22.267], [0.015, 5.541, 21.978], [1.173, 8.796, 11.857], [3.746, 6.772, 13.408], [0.659, 3.638, 12.05], [4.082, 9.19, 15.511], [7.014, 5.469, 15.03], [5.408, 5.671, 18.49], [5.962, 0.591, 15.923], [1.034, 3.667, 15.88], [9.807, 6.924, 17.94], [6.63, 3.092, 14.678], [9.923, 3.159, 16.362], [7.433, 10.115, 19.143], [2.43, 2.72, 16.407], [7.088, 8.816, 15.401], [9.527, 2.167, 15.023], [3.846, 2.45, 15.422], [7.12, 6.375, 18.266], [10.36, 7.782, 15.916], [8.698, 0.699, 18.435], [5.567, 8.401, 16.151], [8.889, 6.735, 14.487], [8.851, 5.46, 18.158]]}, "structure_after_r2SCAN": {"cell_angstrom": [10.5, 10.5, 29.0], "elements": "O O O O O O Si O O O O O Si Si O O Si O O Si O O Si Si O O O Si O Si Si O O O O O Si O O O Si O O Si Si Si O Si Si Si Si Si O O Si Si O O O O O Si O O Si O O O O O O O Hf O Hf Hf O Hf Hf Hf O Hf O O O O O O O Hf Hf O Hf Hf O O O O Hf O O O Hf O O O O Hf O O O O O Hf O O O Hf Hf Hf O Hf O O O Hf Hf O O O O O O O O O O Hf Hf O O O Hf O O O O O Ca Ge O O O O Ge O Ge O O O O Ca Ge Ge O Ge", "tags": "1101110100001111010000111111010101100110101000101111100111111001100000012111212122221221212121112122112121121112211121111222212211221222212111221111111111111111111111", "positions_angstrom": [[9.266, 3.953, 10.432], [2.545, 0.027, 13.358], [5.738, 10.232, 6.32], [5.282, 9.61, 12.835], [3.176, 4.226, 12.625], [4.916, 2.197, 9.899], [6.43, 6.566, 7.548], [1.779, 5.908, 11.266], [1.25, 0.537, 7.433], [0.655, 1.933, 5.313], [3.642, 8.702, 6.758], [6.142, 5.999, 9.07], [6.04, 2.968, 13.077], [5.179, 6.91, 10.005], [10.048, 1.333, 9.11], [6.542, 0.346, 10.806], [0.728, 7.141, 7.949], [2.258, 1.764, 9.518], [9.621, 7.134, 5.402], [8.644, 1.46, 8.287], [10.139, 5.967, 7.706], [3.02, 0.403, 5.64], [4.343, 5.338, 12.55], [9.43, 1.004, 13.687], [5.228, 6.574, 15.657], [9.253, 1.928, 12.42], [9.968, 6.866, 11.989], [1.66, 4.718, 12.374], [0.461, 9.756, 5.207], [5.396, 9.767, 11.212], [0.999, 1.764, 8.47], [4.751, 5.84, 11.115], [2.16, 6.698, 7.297], [0.764, 7.482, 9.546], [6.794, 2.864, 11.666], [4.944, 6.432, 6.834], [1.363, 0.512, 5.816], [7.526, 2.259, 9.184], [8.044, 0.223, 14.09], [7.773, 0.113, 8.061], [3.753, 1.094, 9.592], [8.379, 9.39, 5.891], [9.058, 4.529, 13.092], [7.14, 9.61, 6.948], [4.124, 10.233, 6.697], [3.674, 7.267, 7.469], [4.929, 1.825, 13.044], [10.28, 2.947, 6.297], [0.821, 7.22, 11.12], [7.692, 10.119, 15.525], [1.353, 9.444, 13.228], [9.619, 3.453, 11.826], [0.967, 5.516, 13.651], [0.056, 8.493, 7.354], [9.87, 8.713, 5.901], [6.478, 1.927, 10.346], [10.482, 10.266, 13.541], [3.965, 10.388, 10.689], [5.616, 4.576, 13.252], [8.925, -0.336, 16.608], [8.974, 4.212, 16.534], [9.252, 5.818, 6.35], [8.962, 2.128, 6.835], [5.755, 8.279, 10.661], [9.895, 5.927, 13.333], [9.746, 4.379, 5.706], [3.961, 7.389, 9.064], [6.796, 8.162, 7.611], [7.65, 5.815, 6.756], [4.055, 0.388, 8.191], [0.745, 3.134, 7.613], [2.199, 6.07, 16.267], [5.632, 6.387, 22.16], [9.109, 1.512, 19.991], [5.78, -0.026, 18.512], [5.966, 2.429, 16.355], [5.631, 2.503, 23.634], [7.293, 7.898, 19.551], [3.881, 3.799, 23.264], [4.306, 0.259, 14.038], [2.132, 2.504, 23.636], [7.383, 9.05, 23.261], [0.382, 0.021, 21.875], [7.381, 2.55, 21.679], [5.594, 9.135, 20.099], [5.634, 7.756, 23.631], [5.631, 10.196, 23.686], [3.153, 3.586, 17.646], [3.88, 2.549, 21.679], [3.176, 7.232, 15.052], [3.882, 9.05, 23.261], [7.431, 1.704, 17.964], [7.379, 3.8, 23.264], [0.495, 2.86, 19.588], [5.742, 6.581, 20.013], [6.037, 8.382, 17.77], [3.882, 0.022, 21.872], [4.715, 1.683, 17.896], [9.13, 6.386, 22.162], [0.385, 7.8, 21.675], [2.123, 0.899, 16.688], [5.69, 1.412, 20.096], [0.382, 9.047, 23.262], [2.079, 1.412, 19.715], [3.883, 5.272, 21.874], [10.228, 1.885, 17.786], [5.609, 3.977, 19.53], [2.131, 6.386, 22.159], [2.015, 6.584, 19.828], [9.119, 7.147, 20.092], [8.851, 4.13, 19.466], [9.132, 7.755, 23.632], [9.131, 10.196, 23.69], [7.349, 2.783, 19.667], [1.588, 8.394, 14.484], [2.191, 9.088, 20.047], [0.382, 2.547, 21.682], [1.976, 10.222, 18.28], [0.462, 7.943, 19.472], [3.858, 2.713, 19.493], [6.046, 4.285, 17.014], [5.633, 1.136, 22.161], [3.883, 7.799, 21.677], [2.131, 4.945, 23.687], [5.631, 4.946, 23.688], [2.183, 5.398, 18.093], [2.131, 1.136, 22.163], [9.133, 2.505, 23.636], [10.417, 9.916, 18.896], [2.239, 3.917, 19.901], [9.128, 4.946, 23.69], [7.38, 5.272, 21.874], [0.43, 4.305, 18.163], [7.385, 7.8, 21.676], [2.131, 7.754, 23.63], [7.384, 0.024, 21.873], [2.132, 10.195, 23.689], [3.925, 8.049, 19.568], [0.38, 3.8, 23.265], [3.918, 9.675, 18.292], [4.136, 6.209, 18.269], [1.52, 8.392, 17.637], [9.134, 1.137, 22.164], [0.379, 5.272, 21.876], [1.372, 8.594, 11.857], [3.813, 6.607, 13.374], [0.766, 3.434, 12.114], [4.299, 9.031, 15.444], [7.335, 5.245, 14.851], [5.752, 5.42, 18.406], [6.315, 0.312, 16.128], [1.322, 3.355, 15.7], [10.189, 6.667, 17.868], [6.795, 2.873, 14.563], [10.219, 2.928, 16.272], [7.778, 9.838, 18.988], [2.71, 2.474, 16.312], [7.283, 8.553, 15.321], [9.658, 1.896, 15.035], [4.157, 2.19, 15.385], [7.481, 6.114, 18.193], [10.368, 7.98, 15.953], [9.051, 0.442, 18.312], [5.744, 8.156, 16.057], [9.209, 6.608, 14.611], [9.199, 5.211, 18.055]]}, "run_times": ["melt and quench of 2 cells with the learned potential PET-MAD, 64 runs (166 atoms): 2,285 to 4,811 s each on 4 vCPUs (AMD EPYC, Intel Xeon).", "r²SCAN relaxation, 128 runs (166 atoms): 95 to 694 s each on 16 vCPUs (AMD EPYC, Intel Xeon).", "HSE06 single point, 4 runs (166 atoms): 393 to 558 s each on 16 vCPUs (AMD EPYC)."]}